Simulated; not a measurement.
{"formula": "Ba3MoO6", "space_group": "C2/m", "property": "spin–orbit splittings at the band edges", "method": {"name": "r²SCAN with spin–orbit coupling", "program": "dft", "known_error": "In our tests on 11 semiconductors with no atom heavier than tellurium, r²SCAN's split-off energies were typically 5% under the measured ones (in Carrier and Wei, arXiv:cond-mat/0403409), while its gaps are usually too narrow, and its spin splittings have had only one test against measurement (Sakano et al., arXiv:1205.3005)."}, "notes": ["The bands, and so the gap, were made self-consistent with spin–orbit coupling, with no atom moved.", "The crystal has an inversion, which with time reversal keeps every level twofold, so no band's spins are split.", "Coordinates of k are in the reciprocal axes of the conventional cell.", "The remaining notes are on the crystal's structure and ground state.", "The gap in r²SCAN is typically 20 to 30% too narrow, by our tests."], "structure": {"cell": {"a": 10.503, "b": 6.091, "c": 6.315, "beta": 123.38}, "sites": [["Ba", "2a", 0, 0, 0], ["Ba", "4i", 0.243, 0, 0.7272], ["Mo", "2d", 0, 0.5, 0.5], ["O", "4i", 0.2956, 0, 0.1996], ["O", "8j", 0.0588, 0.2769, 0.3523]], "relaxed_in": "r²SCAN", "starting_structure": "a calculated one from the Alexandria database"}, "values": {"r²SCAN_gap_without_the_coupling_eV": 2.36, "r²SCAN_gap_with_the_coupling_eV": 2.35, "valence_top_at": "zone-boundary point k = (0, 0, 0.5)", "conduction_bottom_at": "zone-boundary point k = (1, 0, 0)", "valence_spin_splitting_meV": 0, "valence_spin_splitting_coefficient_α_eV_Å": 0, "conduction_spin_splitting_meV": 0, "conduction_spin_splitting_coefficient_α_eV_Å": 0}, "ground_state": {"method": "r²SCAN", "program": "dft", "energy_above_hull_meV_per_atom": 26, "magnetic_order": "none"}, "notes_on_the_results": {"notes": ["Without the coupling, neither edge is a threefold level that lies clear of the other bands, so no split-off energy is given."]}, "run_times": {"this_property": ["r²SCAN+SOC single point with band energies (10 atoms, 60 k-points, with a search for the band edges): 47 s on 16 vCPUs (AMD EPYC)."]}}